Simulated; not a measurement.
{"formula": "La3Pt2Ga9", "space_group": "Immm", "property": "electric field gradients and quadrupole couplings", "method": {"name": "r²SCAN", "program": "dft", "known_error": "These runs use's own PAW data, which differ from the ground state's."}, "notes": ["The gradients are for atoms at rest. Vzz is the tensor's principal value of largest size. A coupling is the size of eQVzz/h, for the isotope's tabulated quadrupole moment Q (Stone, IAEA, INDC(NDS)-0833, 2021). A site's number counts its element's sites in the structure's order.", "Spin–orbit coupling is left out, which can move the gradients at and beside Pt. In our tests it moved some heavy elements' by next to nothing, and Bi's in Bi₂Se₃ by over half.", "We haven't compared a gradient at Pt with measurement, so the known error doesn't cover it."], "caution": "Some of these results are doubtful; see the notes after them.", "values": {"sites": {"La1": {"Vzz_1e21_V_per_m2": -1.45, "asymmetry": 0.08, "isotope": "139La", "quadrupole_coupling_size_MHz": 7.23, "highest_NQR_line_MHz": 1.55}, "La2": {"Vzz_1e21_V_per_m2": 6.83, "asymmetry": 0.79, "isotope": "139La", "quadrupole_coupling_size_MHz": 34.0, "highest_NQR_line_MHz": 6.8}, "Pt": {"Vzz_1e21_V_per_m2": 3.95, "asymmetry": 0.39, "Vzz_axis": "along b"}, "Ga1": {"Vzz_1e21_V_per_m2": -7.29, "asymmetry": 0.62, "isotope": "69Ga", "quadrupole_coupling_size_MHz": 30.2, "highest_NQR_line_MHz": 16.0}, "Ga2": {"Vzz_1e21_V_per_m2": 3.97, "asymmetry": 0.13, "isotope": "69Ga", "quadrupole_coupling_size_MHz": 16.4, "highest_NQR_line_MHz": 8.22}, "Ga3": {"Vzz_1e21_V_per_m2": 4.12, "asymmetry": 0.96, "isotope": "69Ga", "quadrupole_coupling_size_MHz": 17.0, "highest_NQR_line_MHz": 9.75}}}, "structure": {"cell": {"a": 4.339, "b": 10.156, "c": 12.645}, "sites": [["La", "2a", 0, 0, 0], ["La", "4i", 0, 0, 0.3216], ["Pt", "4h", 0, 0.2313, 0.5], ["Ga", "2d", 0.5, 0, 0.5], ["Ga", "8l", 0, 0.2761, 0.1273], ["Ga", "8l", 0, 0.3701, 0.3313]], "relaxed_in": "r²SCAN", "starting_structure": "a calculated one from the Alexandria database"}, "ground_state": {"method": "r²SCAN", "program": "dft", "energy_above_hull_meV_per_atom": 90, "magnetic_order": "none"}, "notes_on_the_results": {"notes": ["At Pt, a coarser mesh of k-points changes the gradient by 6%.", "By Löwdin's projections in the DFT code, Pt's d orbitals hold 8.97 electrons, and dxy + dx²−y² − (dxz + dyz)/2 − dz² is −0.07, with z along the axis of Vzz. These counts move charge from anions to cations, so they compare only between sites with like neighbours, and to about 0.03 electron. A positive imbalance makes Vzz more positive, but uneven p orbitals, which aren't counted, often outweigh it.", "The gradient at Pt is what is left of large parts that cancel.", "At La1, La2, Ga1, Ga2 and Ga3, a coarser mesh of k-points may change the gradient by up to a quarter, or by 0.04 × 10²¹ V/m² where it is small.", "Where the asymmetry is near 1, Vzz's sign and axis say little."]}, "run_times": {"this_property": ["r²SCAN single point with electric field gradients (14 atoms, 675 k-points): 91 s on 4 vCPUs (Intel Xeon).", "r²SCAN single point with electric field gradients on a coarser k-mesh as a check (14 atoms, 324 k-points): 43 s on 4 vCPUs (Intel Xeon).", "r²SCAN single point (14 atoms, 324 k-points): 21 s on 16 vCPUs (AMD EPYC).", "Together these used 15 vCPU-minutes."]}}